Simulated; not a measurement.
{"formula": "MgZn3Se4", "space_group": "P-43m", "property": "vacancy", "of": {"defect": "Se vacancy", "charge": 0}, "method": {"name": "r²SCAN supercell, relaxed in a fixed cell", "program": "dft", "known_error": "In 25 pure metals the vacancy's energy was 0.3 eV from the measured one on average and up to 1.1 eV off, and five vacancies other than O's in compounds with a gap were 0.2 to 1.1 eV too low; no alloy or metallic compound was checked, and of magnetic compounds only two oxides, whose O vacancies were 0.3 and 0.9 eV too high."}, "notes": ["It is in a supercell of 64 atoms that repeats every 11.5 Å.", "In the compound the chemical potential of Se is at most its element's, and wherever it is lower, the vacancy costs less by as much.", "Only the neutral defect was calculated, though in a crystal with a gap a charged one may cost less.", "The remaining notes are on the crystal's structure and ground state.", "The gap in r²SCAN is typically 20 to 30% too narrow, by our tests."], "values": {"formation_energy_with_its_atom_put_in_its_element_eV": 3.97, "the_same_with_no_atom_moved_eV": 4.6, "element_as": "trigonal Se (space group P3_121)", "change_of_net_moment_muB": 0.0}, "structure": {"cell": {"a": 5.738}, "sites": [["Mg", "1a", 0, 0, 0], ["Zn", "3c", 0, 0.5, 0.5], ["Se", "4e", 0.2562, 0.2562, 0.2562]], "relaxed_in": "r²SCAN", "starting_structure": "an ordered model of a disordered alloy, made by putting other elements into a structure from the Materials Project or the Crystallography Open Database and relaxing it with the learned potential PET-OMat"}, "ground_state": {"method": "r²SCAN", "program": "dft", "energy_above_hull_meV_per_atom": 14, "magnetic_order": "none"}, "notes_on_the_results": {"notes": ["Relaxing moves the nearest atoms: 3 Zn by between 0.61 Å inwards and 0.57 Å outwards; 1 Mg by 0.37 Å inwards. The distances that shorten by 0.4 Å or more, to under 3.6 Å, are 1 Zn–Zn from 4.06 to 2.78 Å and 2 Mg–Zn from 4.06 to 3.23 Å.", "The crystal's gap in r²SCAN is 2.13 eV, and the vacancy leaves no level deep in it, and no free electrons or holes. Its filled levels lie in the valence band or near it, so any electrons that it frees lie that low, which doesn't rule out a deep donor.", "A learned potential (PET-OMat) gave DFT its first guess. It also pushed the atoms around this vacancy to look for other minima, and the lowest that it reached in that way led DFT to the form that counts. Such a search can miss a still lower one. Also relaxed: the same site from its first guess, 0.20 eV higher (its largest move is Mg's 0.43 Å and its shortest new contact is Mg–Zn at 3.47 Å)."]}, "run_times": {"this_property": ["The learned potential PET-OMat, relaxations of a supercell with a vacancy (63 atoms, 1 defect position): 30 s on 16 vCPUs (Intel Xeon).", "r²SCAN relaxation in a fixed cell, 4 runs (4 k-points): from 20 s (63 atoms, 5 steps) to 29 s (64 atoms, 5 steps) on 16 vCPUs (AMD EPYC), summing to 1.7 min.", "r²SCAN single point, 7 runs (63 atoms): from 19 s (4 k-points, spin-polarised) to 78 s (3×3×3 k-mesh) on 16 vCPUs (AMD EPYC), summing to 3.6 min.", "r²SCAN single point, 3 runs: from 4 s (8 atoms, 32 k-points) to 38 s (63 atoms, 4 k-points) on 4 vCPUs (AMD EPYC), summing to 51 s.", "Together these used 97 vCPU-minutes.", "Its runs, timed or not, include those on the perfect crystal, but not any shared ones behind its element's energy."]}}